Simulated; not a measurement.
{"material": "amorphous WO₃", "defect": "Cr in place of W", "method": "These results are calculated by density functional theory, in the hybrid HSE06 unless a key names another functional. The film is modelled by 6 periodic cells, with no surface, which were chosen from 7 for a low energy and a wide gap. First the learned potential PET-MAD-S 1.6 quenched them from the melt at about 70 K/ps, with springs to keep hot anions from pairing. r²SCAN then aged each by keeping whichever of over 100 local disturbances lowered it, and r²SCAN+rVV10 relaxed it to zero stress. Plain r²SCAN then relaxed its atoms once more. Each site is a random W atom of a cell. The film only relaxes about the defect, and isn't melted or annealed with it, so an impurity that was there during growth may be bonded otherwise. Our plane-wave PAW DFT code relaxed each charge at fixed volume and spin, first in r²SCAN (500 eV) from distorted starts and from the neighbouring charges' structures, and then in HSE06 (450 eV) from the best of those, and at some sites also from the bond that two holes make in the cell with nothing added, at Γ. Spin–orbit coupling and zero-point motion are left out. Charged cells have Kumagai and Oba's correction, and vertical levels that of Gake et al., both in our own code, with the film's dielectric constants from perturbation theory in r²SCAN, at Γ in one to three of its cells. A carrier that is trapped away from the defect gets a point charge of its own, even in a neutral cell. Where such a neutral has one pair and no spin, the defect's point charge is shifted by the dipole of the ions' moves. With a distant carrier the correction is rough, and can be off by more than the error stated below.", "known_error": "In our tests, mostly on vacancies, H and main-group guests in oxides and nitrides, a site's thermodynamic level in HSE06 moved by 0.05 eV in VASP at the same structures (root mean square), by 0.2 in a cell four times as large, and by 0.2 with 60% more starts, which moved a mean of six sites by 0.1. Most hardly moved, and a few by 1 eV or more. Those starts moved HSE06's vertical levels by 0.4 eV, and formation energies in both HSE06 and r²SCAN by 0.2, apart from two sites in Si₃N₄. Where we compared them, HSE06's gaps of such cells lay from about 1.5 eV under measured ones (SiO₂ and AlN) to about 1 over (Nb₂O₅), so whether a level near an edge is in a real film's gap isn't settled.", "check_against_measurements": "In HSE06, eleven vertical levels in amorphous oxides were 0.9 eV from measured absorption, photoemission and detrapping energies (root mean square), which misses our bar of 0.6, though an absorption also has the attraction that these leave out. The error in a change was 1.2 eV, against 2.1 for predicting none. HSE06's thermodynamic levels in two silicate glasses failed against redox potentials in melts: under 80% of pairs were in order, and changes were worse than predicting none. A melt compensates each charge and these cells don't, and the errors follow the defect's charge, by about 1 eV for each unit.", "definitions": "A level is the Fermi level at which two relaxed charges are equal in energy, whatever barrier lies between them. A vertical level keeps the atoms of its first charge, and has no attraction between electron and hole. Each method's edges are its own highest filled and lowest empty levels of the same cell with nothing added. They can be tail states, and they and the film's own traps can lie on the miscoordinated atoms that a fast quench leaves. U is the level at which a charge gains an electron less that at which it loses one. It is given only at sites where every carrier is on or beside the defect, and the spin on the Cr changes in both steps with no bond between anions made or broken, so its mean needn't be the difference of the mean levels. A carrier counts as spread if under about half of it lies in a sphere of 15 atoms' volume. So small a cell can't hold a shallow, hydrogen-like state. A state with no unpaired electron is spin-restricted. Some vertical levels' final states were also tried with two unpaired electrons, of parallel or opposed spins, and the lowest that is on or beside the defect counts. Each method has its own state of each charge, which is the lowest that it found before any correction, except that one with a spread carrier has to be 0.7 eV lower to count, and one with a carrier trapped elsewhere 0.5 eV. Charges that weren't tried can be lower, as the film itself can trap further carriers. A bond is any contact within 0.45 Å of the covalent radii's sum that no third atom bridges at over 80°. But two cations, or two anions, that have two N or O neighbours in common count as bonded only if they share a filled orbital near the gap. Formation energies have the Fermi level at the method's own valence edge, and exchange atoms with bcc Cr and bcc W. They leave out what the glass itself gained, where undoing the defect shows a gain. If the Cr held all the change, its formal valence would be the charge plus 6. An atom's spin or share is that in its Voronoi cell. Where a state lists contacts between the film's cations, two that have an N or O neighbour in common appear only if they share a filled orbital near the gap. A real bond can be missing from that list.", "charges_tried": ["+1", "0", "−1", "−2", "−3", "−4"], "site": "1 of 6", "place_angstrom": [9.05, 3.36, 11.13], "bonds_of_the_W_that_was_there_in_r2scan": "O at 1.70, O at 1.76, O at 1.97, O at 2.02, O at 2.06, O at 2.32 Å", "the_host_cells_atoms_by_number_of_bonds_in_r2scan": {"O": {"1": 15, "2": 64, "3": 2}, "W": {"4": 1, "5": 11, "6": 15}}, "structure_before_relaxing_made_from_the_r2scan_host": {"lattice_angstrom": [[7.698, -0.561, 0.898], [-0.561, 14.321, 0.004], [0.907, 0.011, 14.801]], "positions_angstrom": {"O1": [1.35, 9.5, 7.92], "O2": [3.73, 1.76, 2.95], "O3": [6.06, 6.35, 1.94], "O4": [3.58, 9.76, 12.14], "O5": [6.29, 10.19, 11.89], "O6": [10.1, 3.61, 9.81], "O7": [5.3, 1.0, 10.21], "O8": [7.81, 2.11, 10.06], "O9": [10.26, 9.09, 4.66], "O10": [-0.92, -0.09, 4.93], "O11": [8.85, 5.37, 15.01], "O12": [6.98, 7.35, 10.54], "O13": [1.47, 10.93, 5.85], "O14": [10.16, 1.88, 11.82], "O15": [6.04, 0.47, 13.98], "O16": [12.64, 7.96, 5.04], "O17": [3.41, 7.59, 2.33], "O18": [2.94, 11.73, 7.85], "O19": [9.33, 4.67, 7.25], "O20": [7.71, 2.51, 12.82], "O21": [6.68, 5.74, 7.9], "O22": [13.32, 10.51, 4.89], "O23": [8.38, 12.3, 5.19], "O24": [4.68, 11.65, 13.75], "O25": [2.79, 12.42, 12.19], "O26": [9.25, 10.91, 2.98], "O27": [7.54, -0.59, 10.08], "O28": [14.45, 11.84, 2.8], "O29": [15.32, 9.04, 5.65], "O30": [7.5, 1.92, 3.49], "O31": [13.77, 7.51, 7.34], "O32": [2.96, 8.09, 13.92], "O33": [8.05, 4.69, 2.91], "O34": [3.86, 0.63, 12.33], "O35": [0.86, 11.74, 9.44], "O36": [11.8, 11.4, 2.44], "O37": [4.53, 11.26, 10.05], "O38": [1.59, 0.71, 1.72], "O39": [5.66, 7.35, 14.58], "O40": [6.41, 5.96, 4.95], "O41": [5.16, 14.16, 3.34], "O42": [6.26, 4.53, 14.89], "O43": [10.97, 11.66, 4.98], "O44": [2.15, 10.61, 14.28], "O45": [1.21, 7.3, 3.85], "O46": [2.71, 8.28, 6.01], "O47": [2.48, 6.06, 0.59], "O48": [1.61, 8.01, 11.43], "O49": [3.02, 2.79, 6.29], "O50": [3.92, 9.3, 8.51], "O51": [3.57, -0.01, 6.26], "O52": [0.04, 13.15, 12.0], "O53": [5.75, 1.41, 7.74], "O54": [0.39, 8.53, 13.76], "O55": [9.5, 4.7, 12.18], "O56": [-0.97, 11.02, 7.58], "O57": [8.79, 0.45, 14.3], "O58": [4.68, 4.62, 6.33], "O59": [1.46, 1.26, 4.37], "O60": [5.32, 12.97, 8.17], "O61": [3.41, 4.15, 13.48], "O62": [2.15, 3.82, 3.98], "O63": [4.08, 6.82, 7.68], "O64": [5.48, 3.75, 3.25], "O65": [5.77, 1.68, 1.38], "O66": [7.61, 4.64, 10.55], "O67": [0.95, 3.47, 14.45], "O68": [15.32, 14.36, 8.68], "O69": [1.82, 7.13, 9.02], "O70": [3.18, 13.22, 14.75], "O71": [7.22, 6.05, 12.89], "O72": [12.82, 10.08, 7.37], "O73": [0.56, 13.01, 6.88], "O74": [9.86, 2.79, 2.2], "O75": [5.25, 1.82, 5.08], "O76": [3.35, 1.48, 8.54], "O77": [2.06, 13.84, 10.21], "O78": [3.59, 6.15, 4.65], "O79": [10.97, 9.08, 1.63], "O80": [5.22, 13.01, 11.88], "O81": [1.01, 10.56, 11.9], "W82": [2.88, 4.51, 5.45], "W83": [3.47, 1.08, 10.26], "W84": [5.54, 6.21, 6.75], "W85": [8.1, 6.28, 11.2], "W86": [1.76, 9.12, 12.82], "W87": [7.0, 0.78, 9.23], "W88": [1.99, 2.05, 2.68], "W89": [13.01, 11.81, 3.7], "W90": [4.63, 11.38, 8.18], "W91": [3.36, 11.4, 15.31], "W92": [4.3, 1.49, 6.63], "W93": [13.62, 8.93, 6.13], "W94": [6.47, 5.24, 3.3], "W95": [7.61, 1.66, 14.37], "W96": [0.75, 11.34, 7.63], "W97": [2.8, 7.82, 4.11], "W98": [1.26, 12.29, 11.23], "W99": [5.77, 1.7, 3.2], "W100": [4.83, 11.04, 11.89], "W101": [2.71, 8.23, 7.85], "W102": [3.22, 7.78, 0.5], "W103": [7.18, 5.96, 14.72], "W104": [0.7, -0.03, 5.43], "W105": [4.22, 13.72, 13.23], "W106": [2.44, 4.53, 14.81], "W107": [9.48, 10.79, 4.98], "Cr108": [9.05, 3.36, 11.13]}}, "gap_in_hse06_ev": 3.86, "gap_in_r2scan_ev": 2.8, "levels": [{"charges": "+1/0", "above_valence_edge_in_hse06_ev": null, "below_conduction_edge_in_hse06_ev": null, "above_valence_edge_in_r2scan_ev": 0.64, "notes_on_hse06": ["Here there is no value, as our model of point charges can't reliably place the carriers of charge +1."]}, {"charges": "0/−1", "above_valence_edge_in_hse06_ev": 1.99, "below_conduction_edge_in_hse06_ev": 1.86, "above_valence_edge_in_r2scan_ev": 1.71}, {"charges": "−1/−2", "above_valence_edge_in_hse06_ev": 3.92, "below_conduction_edge_in_hse06_ev": -0.06, "above_valence_edge_in_r2scan_ev": 2.77, "notes_on_hse06": ["Here it lies above the conduction edge, so charge −2 is at best metastable."]}, {"charges": "−2/−3", "above_valence_edge_in_hse06_ev": 3.48, "below_conduction_edge_in_hse06_ev": 0.37, "above_valence_edge_in_r2scan_ev": 2.94, "notes_on_hse06": ["Here a carrier lies mainly on the film's atoms beyond the defect's first neighbours at charge −3, in a trap that the film has anyway or that the defect made."]}, {"charges": "−3/−4", "above_valence_edge_in_hse06_ev": 3.97, "below_conduction_edge_in_hse06_ev": -0.12, "above_valence_edge_in_r2scan_ev": 3.17, "notes_on_hse06": ["Here it lies above the conduction edge, so charge −4 is at best metastable.", "Here a carrier lies mainly on the film's atoms beyond the defect's first neighbours at charge −3 and −4, in a trap that the film has anyway or that the defect made."]}, {"charges": "+1/−1", "above_valence_edge_in_hse06_ev": null, "below_conduction_edge_in_hse06_ev": null, "above_valence_edge_in_r2scan_ev": 1.18, "notes_on_hse06": ["Here there is no value, as our model of point charges can't reliably place the carriers of charge +1."]}, {"charges": "−1/−3", "above_valence_edge_in_hse06_ev": 3.7, "below_conduction_edge_in_hse06_ev": 0.16, "above_valence_edge_in_r2scan_ev": 2.85, "notes_on_hse06": ["Here a carrier lies mainly on the film's atoms beyond the defect's first neighbours at charge −3, in a trap that the film has anyway or that the defect made."]}], "vertical_levels": [{"from_charge": "0", "to_charge": "−1", "above_valence_edge_in_hse06_ev": 3.21, "below_conduction_edge_in_hse06_ev": 0.64}, {"from_charge": "−1", "to_charge": "0", "above_valence_edge_in_hse06_ev": 0.86, "below_conduction_edge_in_hse06_ev": 3.0}, {"from_charge": "−2", "to_charge": "−1", "above_valence_edge_in_hse06_ev": 2.85, "below_conduction_edge_in_hse06_ev": 1.01}], "u_by_charge_in_hse06_ev": {"−1": 1.93}, "states_in_hse06": [{"charge": "+1", "unpaired_electrons": 1, "carriers": "some trapped elsewhere in the film", "lowest_of_the_charges_tried_at_fermi_levels": "unknown, as one charge has no reliable energy", "formation_energy_in_r2scan_ev": 2.04, "bonds_of_the_added_Cr": "O at 1.83, O at 1.84, O at 1.86, O at 1.89 Å", "new_bonds_between_anions": ["O6–O55 at 1.19 Å"], "atoms_with_most_spin": [{"atom": "Cr108", "spin": 2.71}, {"atom": "O6", "spin": -1.0, "from_the_added_atom_angstrom": 4.1, "bonds": "O at 1.19 Å"}, {"atom": "O55", "spin": -0.98, "from_the_added_atom_angstrom": 3.4, "bonds": "O at 1.19 Å"}], "trapped_pairs": [{"what": "two holes, in a new bond", "mainly_on": [{"atom": "O6", "from_the_added_atom_angstrom": 4.1, "bonds": "O at 1.19 Å"}, {"atom": "O55", "from_the_added_atom_angstrom": 3.4, "bonds": "O at 1.19 Å"}]}], "other_minima": [{"uncorrected_energy_over_this_in_hse06_ev": 2.15, "unpaired_electrons": 1}, {"uncorrected_energy_over_this_in_hse06_ev": 2.51, "unpaired_electrons": 1, "carriers": "on or beside the defect"}], "unpaired_electrons_tried_in_either_method": [1], "starts": {"HSE06": 3, "r²SCAN": 14}, "largest_force_ev_per_angstrom": 0.034, "relaxed_positions_of_atoms_that_moved_over_0.15_angstrom": {"O2": [3.73, 2.06, 3.03], "O6": [12.6, 4.09, 11.62], "O7": [5.43, 1.21, 10.2], "O8": [7.97, 2.29, 9.92], "O12": [6.95, 7.12, 10.34], "O15": [6.11, 0.34, 14.04], "O17": [3.14, 7.57, 2.33], "O19": [9.37, 4.61, 7.39], "O20": [7.71, 2.28, 12.94], "O25": [2.92, 12.44, 12.1], "O27": [7.57, -0.41, 10.08], "O34": [4.03, 0.62, 12.29], "O38": [1.76, 0.72, 1.73], "O42": [6.16, 4.64, 14.72], "O45": [1.12, 7.38, 4.13], "O52": [0.2, 13.3, 11.91], "O55": [11.6, 4.73, 11.49], "O56": [-0.84, 10.84, 7.62], "O57": [8.81, 0.4, 14.72], "O61": [3.15, 4.14, 13.39], "O62": [1.98, 3.85, 4.05], "O65": [5.67, 1.56, 1.45], "O66": [8.18, 4.62, 11.1], "O67": [0.77, 3.53, 14.53], "O71": [7.21, 6.26, 12.87], "O76": [3.45, 1.63, 8.56], "O77": [2.25, 13.91, 10.15], "O80": [5.35, 12.94, 11.91], "W83": [3.61, 1.16, 10.28], "W85": [8.18, 6.4, 11.22], "W87": [7.1, 0.93, 9.18], "W95": [7.6, 1.54, 14.6], "W98": [1.38, 12.37, 11.17], "Cr108": [8.69, 2.88, 11.51]}}, {"charge": "0", "unpaired_electrons": 0, "lowest_of_the_charges_tried_at_fermi_levels": "unknown, as one charge has no reliable energy", "formation_energy_in_r2scan_ev": 2.68, "bonds_of_the_added_Cr": "O at 1.53, O at 1.57, O at 1.88, O at 1.92, O at 1.95 Å", "other_minima": [{"uncorrected_energy_over_this_in_hse06_ev": 1.43, "unpaired_electrons": 0, "carriers": "some trapped elsewhere in the film"}], "unpaired_electrons_tried_in_either_method": [0], "starts": {"HSE06": 2, "r²SCAN": 9}, "largest_force_ev_per_angstrom": 0.036, "relaxed_positions_of_atoms_that_moved_over_0.15_angstrom": {"O2": [3.74, 2.04, 3.11], "O6": [10.24, 3.76, 9.95], "O7": [5.36, 1.3, 10.28], "O8": [8.04, 2.22, 10.12], "O12": [6.91, 7.25, 10.43], "O15": [6.03, 0.33, 14.09], "O17": [3.16, 7.58, 2.31], "O20": [7.5, 2.44, 12.96], "O27": [7.43, -0.42, 10.07], "O38": [1.79, 0.69, 1.79], "O45": [1.1, 7.38, 4.05], "O51": [3.67, 0.02, 6.38], "O55": [9.59, 4.41, 12.23], "O56": [-0.9, 10.86, 7.58], "O61": [3.27, 4.02, 13.49], "O62": [2.01, 3.84, 4.07], "O66": [7.82, 4.61, 10.58], "W87": [7.06, 1.02, 9.3], "Cr108": [9.25, 3.43, 11.06]}}, {"charge": "−1", "unpaired_electrons": 1, "carriers": "on or beside the defect", "lowest_of_the_charges_tried_at_fermi_levels": "unknown, as one charge has no reliable energy", "formation_energy_in_r2scan_ev": 4.39, "correction_included_in_hse06_ev": 0.16, "bonds_of_the_added_Cr": "O at 1.53, O at 1.68, O at 1.92, O at 1.94, O at 2.01 Å", "atoms_with_most_spin": [{"atom": "Cr108", "spin": 1.06}, {"atom": "O6", "spin": -0.19, "from_the_added_atom_angstrom": 1.5, "bonds": "Cr at 1.53 Å"}], "unpaired_electrons_tried_in_either_method": [1], "starts": {"HSE06": 1, "r²SCAN": 9}, "largest_force_ev_per_angstrom": 0.017, "relaxed_positions_of_atoms_that_moved_over_0.15_angstrom": {"O2": [3.73, 2.02, 3.1], "O6": [10.26, 3.68, 9.73], "O7": [5.36, 1.28, 10.28], "O8": [8.03, 2.1, 10.15], "O12": [7.06, 7.23, 10.55], "O14": [10.3, 2.05, 11.77], "O15": [6.01, 0.28, 14.15], "O17": [3.19, 7.58, 2.31], "O20": [7.31, 2.45, 13.0], "O27": [7.39, -0.52, 10.04], "O38": [1.76, 0.69, 1.78], "O45": [1.12, 7.38, 4.03], "O55": [9.44, 4.62, 12.04], "O56": [-0.9, 10.86, 7.59], "O60": [5.32, 12.86, 8.05], "O61": [3.29, 4.03, 13.48], "O66": [7.79, 4.61, 10.29], "O77": [1.99, 14.01, 10.34], "O81": [1.12, 10.53, 11.75], "W83": [3.52, 1.22, 10.34], "W85": [8.2, 6.13, 11.16], "W87": [7.03, 0.95, 9.31], "Cr108": [9.22, 3.47, 10.83]}}, {"charge": "−2", "unpaired_electrons": 2, "carriers": "on or beside the defect", "lowest_of_the_charges_tried_at_fermi_levels": "unknown, as one charge has no reliable energy", "formation_energy_in_r2scan_ev": 7.16, "correction_included_in_hse06_ev": 0.52, "bonds_of_the_added_Cr": "O at 1.60, O at 1.78, O at 1.95, O at 1.98, O at 2.11 Å", "atoms_with_most_spin": [{"atom": "Cr108", "spin": 1.89}], "other_minima": [{"uncorrected_energy_over_this_in_hse06_ev": -0.18, "unpaired_electrons": 2, "carriers": "some trapped elsewhere in the film"}, {"uncorrected_energy_over_this_in_hse06_ev": 0.53, "unpaired_electrons": 0}], "unpaired_electrons_tried_in_either_method": [0, 2], "starts": {"HSE06": 3, "r²SCAN": 12}, "largest_force_ev_per_angstrom": 0.046, "relaxed_positions_of_atoms_that_moved_over_0.15_angstrom": {"O2": [3.73, 2.03, 3.09], "O6": [10.38, 3.64, 9.72], "O7": [5.4, 1.22, 10.27], "O8": [8.06, 2.04, 10.12], "O12": [7.08, 7.24, 10.7], "O14": [10.4, 2.01, 11.8], "O15": [6.02, 0.24, 14.2], "O17": [3.21, 7.57, 2.31], "O20": [7.24, 2.43, 13.03], "O38": [1.77, 0.71, 1.77], "O42": [6.17, 4.65, 14.94], "O45": [1.12, 7.36, 4.0], "O52": [0.08, 13.01, 12.1], "O55": [9.4, 4.72, 12.03], "O56": [-0.91, 10.87, 7.59], "O61": [3.29, 4.04, 13.48], "O65": [5.72, 1.59, 1.5], "O66": [7.76, 4.62, 10.18], "O71": [7.25, 5.88, 12.86], "O77": [1.97, 14.0, 10.37], "O81": [1.13, 10.53, 11.75], "W83": [3.55, 1.18, 10.34], "W85": [8.23, 6.04, 11.11], "W95": [7.52, 1.55, 14.46], "Cr108": [9.22, 3.45, 10.8]}}, {"charge": "−3", "unpaired_electrons": 1, "carriers": "some trapped elsewhere in the film", "lowest_of_the_charges_tried_at_fermi_levels": "unknown, as one charge has no reliable energy", "formation_energy_in_r2scan_ev": 10.1, "correction_included_in_hse06_ev": 0.7, "bonds_of_the_added_Cr": "O at 1.53, O at 1.69, O at 1.92, O at 1.93, O at 1.99 Å", "atoms_with_most_spin": [{"atom": "Cr108", "spin": 1.06}, {"atom": "W88", "spin": -0.47, "from_the_added_atom_angstrom": 7.5, "bonds": "O at 1.68, O at 1.95, O at 2.00, O at 2.00, O at 2.04, O at 2.25 Å"}, {"atom": "W99", "spin": -0.3, "from_the_added_atom_angstrom": 7.8, "bonds": "O at 1.79, O at 1.90, O at 1.90, O at 1.94, O at 2.02, O at 2.06 Å"}, {"atom": "W97", "spin": 0.24, "from_the_added_atom_angstrom": 7.0, "bonds": "O at 1.68, O at 1.88, O at 1.90, O at 1.95, O at 1.98, O at 2.28 Å"}], "other_minima": [{"uncorrected_energy_over_this_in_hse06_ev": 0.04, "unpaired_electrons": 3}], "unpaired_electrons_tried_in_either_method": [1, 3], "starts": {"HSE06": 4, "r²SCAN": 13}, "largest_force_ev_per_angstrom": 0.026, "relaxed_positions_of_atoms_that_moved_over_0.15_angstrom": {"O2": [3.71, 2.08, 3.16], "O6": [10.25, 3.71, 9.76], "O7": [5.37, 1.32, 10.32], "O8": [8.06, 2.1, 10.17], "O10": [-0.97, 0.05, 4.85], "O13": [1.24, 10.87, 5.85], "O14": [10.31, 2.09, 11.79], "O15": [6.05, 0.28, 14.12], "O16": [12.53, 7.98, 4.94], "O17": [3.05, 7.55, 2.32], "O20": [7.31, 2.47, 12.97], "O23": [8.21, 12.25, 5.28], "O27": [7.34, -0.52, 10.04], "O28": [14.33, 12.01, 2.91], "O29": [15.22, 8.98, 5.5], "O31": [13.71, 7.48, 7.21], "O33": [8.17, 4.83, 2.92], "O38": [1.75, 0.72, 1.74], "O39": [5.7, 7.45, 14.73], "O41": [4.88, 14.18, 3.4], "O42": [6.17, 4.69, 14.9], "O43": [10.82, 11.66, 5.0], "O45": [1.06, 7.38, 4.15], "O47": [2.53, 6.01, 0.38], "O51": [3.74, 0.03, 6.39], "O53": [5.81, 1.55, 7.85], "O57": [8.83, 0.51, 14.13], "O60": [5.34, 12.85, 8.0], "O61": [3.32, 3.97, 13.43], "O62": [1.97, 3.85, 4.08], "O64": [5.6, 3.8, 3.12], "O66": [7.76, 4.61, 10.33], "O75": [5.31, 1.91, 5.19], "O77": [2.02, 14.03, 10.34], "O81": [1.13, 10.55, 11.77], "W83": [3.53, 1.25, 10.34], "W85": [8.19, 6.14, 11.17], "W87": [7.04, 0.97, 9.3], "W88": [1.76, 2.09, 2.7], "W89": [12.87, 11.88, 3.75], "W99": [5.57, 1.74, 3.19], "Cr108": [9.22, 3.47, 10.87]}}, {"charge": "−4", "unpaired_electrons": 2, "carriers": "some trapped elsewhere in the film", "lowest_of_the_charges_tried_at_fermi_levels": "unknown, as one charge has no reliable energy", "formation_energy_in_r2scan_ev": 13.27, "correction_included_in_hse06_ev": 1.22, "bonds_of_the_added_Cr": "O at 1.60, O at 1.79, O at 1.94, O at 1.99, O at 2.08 Å", "atoms_with_most_spin": [{"atom": "Cr108", "spin": 1.89}, {"atom": "W88", "spin": 0.45, "from_the_added_atom_angstrom": 7.5, "bonds": "O at 1.68, O at 1.94, O at 2.00, O at 2.00, O at 2.02, O at 2.25 Å"}, {"atom": "W99", "spin": 0.32, "from_the_added_atom_angstrom": 7.8, "bonds": "O at 1.79, O at 1.89, O at 1.90, O at 1.96, O at 2.01, O at 2.05 Å"}, {"atom": "W97", "spin": -0.24, "from_the_added_atom_angstrom": 7.0, "bonds": "O at 1.68, O at 1.88, O at 1.90, O at 1.94, O at 1.98, O at 2.28 Å"}], "other_minima": [{"uncorrected_energy_over_this_in_hse06_ev": 0.0, "unpaired_electrons": 4}, {"uncorrected_energy_over_this_in_hse06_ev": 0.24, "unpaired_electrons": 2}], "unpaired_electrons_tried_in_either_method": [0, 2, 4], "starts": {"HSE06": 4, "r²SCAN": 13}, "largest_force_ev_per_angstrom": 0.035, "relaxed_positions_of_atoms_that_moved_over_0.15_angstrom": {"O2": [3.71, 2.08, 3.15], "O6": [10.37, 3.68, 9.77], "O7": [5.41, 1.26, 10.31], "O8": [8.09, 2.04, 10.14], "O10": [-0.96, 0.04, 4.83], "O12": [7.08, 7.25, 10.68], "O13": [1.24, 10.86, 5.85], "O14": [10.4, 2.04, 11.82], "O15": [6.07, 0.26, 14.16], "O16": [12.53, 7.99, 4.93], "O17": [3.06, 7.53, 2.32], "O20": [7.26, 2.44, 12.98], "O23": [8.22, 12.24, 5.26], "O27": [7.39, -0.57, 10.02], "O28": [14.34, 12.04, 2.92], "O29": [15.23, 8.98, 5.49], "O31": [13.72, 7.48, 7.19], "O33": [8.2, 4.83, 2.92], "O38": [1.76, 0.74, 1.71], "O39": [5.72, 7.46, 14.73], "O41": [4.87, 14.19, 3.41], "O42": [6.16, 4.71, 14.96], "O45": [1.06, 7.37, 4.15], "O47": [2.56, 6.0, 0.37], "O51": [3.78, 0.03, 6.37], "O53": [5.84, 1.54, 7.83], "O55": [9.37, 4.74, 12.08], "O57": [8.84, 0.51, 14.11], "O59": [1.54, 1.14, 4.41], "O60": [5.36, 12.85, 8.0], "O61": [3.33, 3.98, 13.42], "O62": [2.0, 3.85, 4.07], "O64": [5.61, 3.8, 3.11], "O66": [7.74, 4.62, 10.22], "O75": [5.31, 1.94, 5.19], "O77": [2.02, 14.01, 10.36], "O81": [1.15, 10.55, 11.76], "W83": [3.57, 1.22, 10.33], "W85": [8.23, 6.05, 11.13], "W87": [7.06, 0.92, 9.29], "W88": [1.76, 2.11, 2.68], "W89": [12.88, 11.9, 3.76], "W99": [5.57, 1.75, 3.2], "Cr108": [9.22, 3.45, 10.85]}}]}